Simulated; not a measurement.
{"formula": "AgZn(SeO4)2", "space_group": "C2/m", "property": "band gap and magnetic moments under pressure", "method": {"name": "r²SCAN, from cells of slightly less and more volume with the shape and atoms relaxed, at 0 K", "program": "dft", "known_error": "In our tests of r²SCAN on nine mostly stiff crystals without moments, the gap's dE/d ln V was on average 1.0 eV from the measured one and its dE/dP 7 meV per GPa, though a soft crystal's error per GPa can be many times that, and those tests say nothing of a magnet's slopes."}, "notes": ["The remaining notes are on the crystal's structure and ground state.", "r²SCAN can choose the wrong magnetic order, or give one to a crystal that really has none."], "caution": "Some of these results are doubtful; see the notes after them.", "values": {"gap_slope_with_pressure_meV_per_GPa": null, "gap_slope_with_log_volume_eV": null, "least_direct_gap_slope_with_log_volume_eV": null, "log_moment_slope_with_log_volume": null, "hydrostatic_bulk_modulus_GPa": null}, "structure": {"cell": {"a": 8.257, "b": 5.569, "c": 6.933, "beta": 92.29}, "sites": [["Ag", "2a", 0, 0, 0], ["Zn", "2c", 0, 0, 0.5], ["Se", "4i", 0.3505, 0, 0.2685], ["O", "4i", 0.2379, 0, 0.4558], ["O", "4i", 0.2524, 0, 0.0556], ["O", "8j", 0.0315, 0.2582, 0.7251]], "relaxed_in": "r²SCAN", "starting_structure": "a calculated one, made by putting other elements into a structure from the Materials Project or the Crystallography Open Database and relaxing it with the learned potential PET-OMat"}, "ground_state": {"method": "r²SCAN", "program": "dft", "energy_above_hull_meV_per_atom": 17, "band_gap_eV": 0.48, "magnetic_order": "antiferromagnetic"}, "notes_on_the_results": {"notes": ["Under pressure the cell has a strain that costs next to nothing, so no slope is given.", "Its elastic constants didn't settle whether the structure is mechanically stable, and these results are for it with its symmetry kept.", "The remaining notes are on the crystal's structure and ground state.", "Without a U, the gap in r²SCAN of a compound with moments on an open d shell can be several times too narrow."]}, "run_times": {"this_property": ["r²SCAN relaxation in a fixed cell, 7 runs (24 atoms, 128 k-points, spin-polarised): from 48 s (4 steps) to 80 s (8 steps) on 16 vCPUs (AMD EPYC), summing to 7.5 min."]}}